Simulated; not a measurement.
{"formula": "Ag2CdF4", "space_group": "Cmmm", "property": "band gap", "method": {"name": "HSE06, without phonons or spin–orbit coupling, but for the values that name the coupling", "program": "dft", "known_error": "In our tests on 80 compounds of Cu or Ag, HSE06 missed the measured gap by 0.35 eV on average, and was usually too narrow."}, "values": {"band_gap_eV": 2.36, "gap_type": "direct", "valence_top_at": "Γ", "conduction_bottom_at": "Γ", "least_direct_gap_eV": 2.36, "band_gap_with_spin_orbit_eV": 2.32}, "structure": {"cell": {"a": 6.902, "b": 9.93, "c": 3.487}, "sites": [["Ag", "4e", 0.25, 0.25, 0], ["Cd", "2c", 0.5, 0, 0.5], ["F", "4g", 0.2951, 0, 0], ["F", "4j", 0, 0.2766, 0.5]], "relaxed_in": "r²SCAN", "starting_structure": "a calculated one, made by putting other elements into a structure from the Materials Project or the Crystallography Open Database and relaxing it with the learned potential PET-OMat"}, "ground_state": {"method": "r²SCAN", "program": "dft", "energy_above_hull_meV_per_atom": 83, "band_gap_eV": 0.92, "magnetic_order": "none"}, "notes_on_the_results": {"notes": ["The gap with spin–orbit coupling is HSE06's, less the 0.04 eV that the coupling takes from the gap in r²SCAN on this structure."]}, "run_times": {"this_property": ["HSE06 single point with band energies (7 atoms, 128 k-points, bands at 2 k-points): 22 s on 16 vCPUs (Intel Xeon).", "r²SCAN+SOC single point with band energies (7 atoms, 120 k-points, with a search for the band edges over many further k-points): 12 s on 16 vCPUs (Intel Xeon).", "Together these used 9.1 vCPU-minutes.", "Of these, the runs added for a study of the band edges with spin–orbit coupling (methods run: r²SCAN+SOC) used 3.2 vCPU-minutes.", "A calculation may also rest on runs that weren't added for it."]}}